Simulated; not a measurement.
{"formula": "La3NbO7", "space_group": "Cmcm", "property": "a calculation that gave no result", "of": {"calculation": "a search for hops corrected by DFT", "settings": {"ion": "O", "by": "interstitial", "directions": 1}}, "method": {"name": "a search for hops corrected by DFT, for the crystal as relaxed in r²SCAN", "program": "UPET 0.3.1, and the DFT code"}, "notes": ["The remaining notes are on the crystal's structure and ground state.", "A measured crystal that otherwise matches it is reported with a distortion to a lower symmetry, which the calculated one lacks.", "In a wide-gap oxide of Ti, V, Nb, Ta, Mo or W, the gap in r²SCAN is typically 0 to 15% below the measured edge of absorption, by our tests."], "structure": {"cell": {"a": 11.195, "b": 7.56, "c": 7.785}, "sites": [["La", "4a", 0, 0, 0], ["La", "8g", 0.2258, 0.3004, 0.25], ["Nb", "4b", 0, 0.5, 0], ["O", "4c", 0, 0.4352, 0.25], ["O", "8g", 0.13, 0.0254, 0.25], ["O", "16h", 0.1244, 0.3148, 0.5339]], "relaxed_in": "r²SCAN", "starting_structure": "a calculated one from the Materials Project"}, "ground_state": {"method": "r²SCAN", "program": "dft", "energy_above_hull_meV_per_atom": 0, "magnetic_order": "none"}, "notes_on_the_results": {"notes": ["No barrier is given for interstitial O, since one candidate hop's saddle wasn't reached or wasn't sought, and the learned potential's rough energy halfway along it leaves open that this hop gives a lower path. The search ran in the learned potential PET-MAD, in a supercell of 88 atoms that repeats every 10.9 Å, with the crystal's lattice held. The interstitial is made by adding O²⁻, against a uniform background charge. In PET-MAD the perfect supercell is slightly unstable: relaxed from small random shifts, its atoms end up to 0.21 Å from their sites, and its energy falls by 2.0 meV per atom, or 0.18 eV in all. The hops are those of the distorted supercell, with one of each kind standing for the rest. As the potential relaxes it in this supercell, without DFT, the interstitial can rest in several forms. Form A is spread out, with 3 O atoms off their sites in place of 2, whose sites span 3.11 Å. Form B, which is 0.11 eV higher, is a pair of O atoms 2.30 Å apart that share one O1 site. Form C, which is 0.50 eV higher, is spread out, with 3 O atoms off their sites in place of 2, whose sites span 2.78 Å. Form D, which is 0.52 eV higher, is a pair of O atoms 2.53 Å apart that share one O3 site. In r²SCAN, form A is the lowest, and form B is 0.06 eV higher. Energies are counted from the interstitial's lowest form, and the potential's values, in the same supercell, are in brackets. Those, and the lengths of the hops, come from structures that the potential relaxed and DFT didn't. The interstitial's hops calculated in r²SCAN are one from form A to form A, in which 5 atoms move together, by 1.55, 1.55, 1.47, 0.86 and 0.86 Å, with its saddle at 0.46 eV (0.45); one from form A to form A, in which 5 atoms move together, by 1.44, 1.44, 1.39, 0.86 and 0.86 Å, at 0.46 eV (0.45). The potential's own energies, on structures that it relaxed and DFT didn't, give 0.45 eV in this supercell. Taken as they stand, DFT's give a path along c at 0.46 eV. That figure fails a check, so it may be far off, and doesn't count as a value. The potential's own figures are also in doubt, since the top of a hop that may decide the barrier changes from 0.45 to 0.27 eV between supercells of 88 and 264 atoms. Within one search, any second potential only recalculates the energies, with no atom moved, and its figures aren't given here.", "In hindsight, the atoms don't move in step in the hops whose moves are 1.55, 1.55, 1.47, 0.86 and 0.86 Å; and 1.44, 1.44, 1.39, 0.86 and 0.86 Å, though they're said to move together. At the top of each path, at least one of them has under a third of the fastest one's pace, for the length of its move."]}, "run_times": {"this_calculation": ["The learned potential PET-MAD, relaxations and nudged elastic bands for an interstitial's hops (89 atoms, at least 18 paths, minima and saddles relaxed again with 265 atoms): 91 min on 16 vCPUs (Intel Xeon).", "The learned potential PET-MAD, finite-difference Hessian to precondition DFT's steps, 4 runs (89 atoms): 70 s to 2.0 min each on 4 vCPUs, summing to 5.5 min.", "r²SCAN single point, 8 runs (89 atoms, 1 k-point, charged cell): 31 to 56 s each on 4 vCPUs, summing to 5.3 min.", "Together these used 25 vCPU-hours."]}}